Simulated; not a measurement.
{"formula": "YGa", "space_group": "Cmcm", "property": "relaxed structure and ground state", "method": {"name": "r²SCAN0", "program": "dft", "in_general": "The crystal is relaxed with density functional theory in a plane-wave PAW code, using r²SCAN0, a hybrid of r²SCAN with a quarter of exact exchange, with spin. DFT starts from a learned potential's guess (PET-MAD or PET-OMat) where that lies near the starting structure, and from the starting structure too where the guess goes far. A few collinear magnetic orders are tried wherever a moment survives, and the relaxation keeps the starting symmetry unless such an order lowers it. All this is at 0 K, for perfectly ordered crystals, without zero-point energy, spin–orbit coupling, a Hubbard U or long-range dispersion forces. Here r²SCAN relaxes each crystal first and searches its magnetic orders. r²SCAN0 then relaxes it again on a coarser k-mesh, and its energy is corrected to the usual mesh by the change that r²SCAN shows between the two. In HSE06, where we tested it, that leaves an error of about 2 meV per atom in an insulator, and up to 20 in a metal. Where both functionals give a crystal no moments and a gap of over 0.15 eV, and r²SCAN shows that the coarser mesh displaces its structure, that is corrected in the same way."}, "notes": ["r²SCAN0 began from r²SCAN's result, and ran on a coarser k-mesh. Its energy is corrected to the usual mesh by the change that r²SCAN shows between the two, which in a metal leaves it uncertain by 5 to 20 meV per atom."], "structure": {"cell": {"a": 4.333, "b": 10.836, "c": 4.082}, "sites": [["Y", "4c", 0, 0.1385, 0.25], ["Ga", "4c", 0, 0.4271, 0.25]], "relaxed_in": "r²SCAN0", "starting_structure": "a measured one from the Crystallography Open Database", "before_relaxation": {"space_group": "Cmcm", "cell": {"a": 4.302, "b": 10.86, "c": 4.073}, "sites": [["Y", "4c", 0, 0.138, 0.25], ["Ga", "4c", 0, 0.417, 0.25]]}}, "values": {"volume_Å3_per_atom": 23.95, "density_g_per_cm3": 5.5, "formation_energy_eV_per_atom": -0.798, "band_gap_eV": 0.0, "magnetic_order": "ferromagnetic", "net_spin_moment_μB_per_formula_unit": 0.24, "largest_atomic_spin_moment_μB": 0.09}, "measured": ["Measured at an unlisted temperature: a = 4.302 Å, b = 10.860 Å and c = 4.073 Å (Schob and Parthé, Acta Crystallographica 19, 214, 1965; COD 2310244). The relaxed volume is 0.7% larger. In the measured cell, the relaxed fractional coordinates put every atom within 0.11 Å of its measured place."], "notes_on_the_results": {"notes": ["Relaxed YGa: space group Cmcm, 4 atoms in the primitive cell, 23.95 Å³ per atom, 5.50 g/cm³", "Neighbours: Y has 7 Ga (4 at 3.06, 1 at 3.13 and 2 at 3.15 Å) and 6 Y (2 at 3.63 and 4 at 3.83 Å). Ga has 2 Ga at 2.58 Å (105° apart) and 7 Y (4 at 3.06, 1 at 3.13 and 2 at 3.15 Å).", "Formation energy: −0.798 eV per atom, from hcp Y (space group P6_3/mmc, antiferromagnetic in the lowest state that our search found in r²SCAN0, unlike the real metal) and α-Ga (space group Cmce).", "Magnetism: ferromagnetic, with a net moment of 0.24 μB per formula unit (μ₀M = 0.057 T). The moments within atomic spheres, whose radii are about 0.4 of each atom's shortest bond and so grow with it, are Y 0.09 μB. This order is the lowest that a search in r²SCAN found from seven collinear starts. In r²SCAN itself, the best order with opposed spins lies 11.2 meV per Y above parallel spins.", "r²SCAN had relaxed the crystal to 23.90 Å³ per atom.", "Band gap (r²SCAN0): none, so it is a metal."]}, "run_times": {"this_calculation": ["r²SCAN single point, 12 runs: from 6 s (4 atoms, 120 k-points, spin-polarised) to 25 s (4 atoms, 320 k-points, spin-polarised, light settings) on 4 vCPUs, summing to 2.5 min.", "r²SCAN single point, 3 runs (spin-polarised): from 10 s (8 atoms, 192 k-points, light settings) to 34 s (4 atoms, 2,160 k-points) on 16 vCPUs, summing to 55 s.", "r²SCAN relaxation, 3 runs (4 atoms, 5 steps): from 9 s (400 k-points, spin-polarised) to 29 s (2,160 k-points, spin-polarised) on 16 vCPUs, summing to 50 s.", "r²SCAN relaxation (4 atoms, 400 k-points, 4 steps): 13 s on 4 vCPUs (Intel Xeon).", "r²SCAN0 single point, 2 runs (4 atoms, 256 k-points): 1.7 min (spin-polarised) and 2.1 min on 16 vCPUs (AMD EPYC).", "r²SCAN0 relaxation, 2 runs (4 atoms, 256 k-points): 5.5 min (5 steps) and 17 min (spin-polarised, 4 steps) on 16 vCPUs.", "Together these used 7.7 vCPU-hours."]}}